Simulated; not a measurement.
{"series": "V on Si's site in different crystals, at a charge of 0, as a scatterer of heat", "what_changes": "the host, in order of its own conductivity", "about": "These values are gathered from the members' own records, and the series may have further members that aren't given here. A pair of members is compared in the methods that have both. The methods disagree on it if two put it in opposite orders, each by more than any stated margin, and it's otherwise too close to tell if one is within that margin. Signs are counted likewise. A percentage is null where the mean size is within the margin. Agreement between methods doesn't show that they're right.", "quantities": [{"quantity": "the thermal resistivity that 1e20 defects per cm³ add at 300 K, in m K/kW", "methods_and_checks": ["Each value is from VASP's force constants in that method, our T-matrix for one defect, and phono3py's Boltzmann equation, with our own sum over the three lowest branches. HSE06 and PBEsol take part of their force constants from r²SCAN, so the three aren't independent. Scattering by free carriers is left out, and for dopants that give them the measured added resistivity is typically four times r²SCAN's. For other impurities r²SCAN's is typically off by a factor of 1.6, either way. Both missed our pass mark of 1.5. Defects nearly always lower the conductivity, so the tally of signs says little here."], "members": [{"member": "ordered SiGe", "r²SCAN": 15.5}, {"member": "4H-SiC", "note": "It's rough in r²SCAN and HSE06, for a reason that its own record gives. It's at 2a (0, 0, 0).", "r²SCAN": 2.36, "HSE06": 2.39}]}, {"quantity": "the fall in the conductivity, as a mean over directions, at 300 K with 1e20 defects per cm³, in per cent", "methods_and_checks": ["Each value is from VASP's force constants in that method, our T-matrix for one defect, and phono3py's Boltzmann equation, with our own sum over the three lowest branches. HSE06 and PBEsol take part of their force constants from r²SCAN, so the three aren't independent. Scattering by free carriers is left out, and for dopants that give them the measured added resistivity is typically four times r²SCAN's. For other impurities r²SCAN's is typically off by a factor of 1.6, either way. Both missed our pass mark of 1.5. Defects nearly always lower the conductivity, so the tally of signs says little here."], "members": [{"member": "ordered SiGe", "r²SCAN": 66.5}, {"member": "4H-SiC", "note": "It's rough in r²SCAN and HSE06, for a reason that its own record gives. It's at 2a (0, 0, 0).", "r²SCAN": 49.3, "HSE06": 52.0}]}, {"quantity": "the guest's mean stiffness against being moved alone, as a change in per cent from that of the atom that it replaces", "methods_and_checks": ["Each value is from VASP's force constants in that method, our T-matrix for one defect, and phono3py's Boltzmann equation, with our own sum over the three lowest branches. HSE06 and PBEsol take part of their force constants from r²SCAN, so the three aren't independent. Scattering by free carriers is left out, and for dopants that give them the measured added resistivity is typically four times r²SCAN's. For other impurities r²SCAN's is typically off by a factor of 1.6, either way. Both missed our pass mark of 1.5."], "members": [{"member": "ordered SiGe", "r²SCAN": -18.0}, {"member": "4H-SiC", "note": "It's rough in r²SCAN and HSE06, for a reason that its own record gives. It's at 2a (0, 0, 0).", "r²SCAN": -18.0, "HSE06": -18.0}]}]}